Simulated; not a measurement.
{"formula": "CsYTe3O8", "space_group": "R-3", "property": "an insulator's quasiparticle gap, as photoemission measures it", "method": {"name": "G₀W₀, starting from the crystal as relaxed in r²SCAN", "program": "dft", "settings": {"start": "PBE"}, "as_run": ["G₀W₀ from PBE, by the DFT code, on the structure that r²SCAN relaxed in the DFT code, with the screening's full dependence on frequency and without spin–orbit coupling or phonons."], "by_quantity": ["band gap, least direct gap: G₀W₀ from PBE"], "in_general": "One step of many-body perturbation theory corrects a starting functional's band edges for screened exchange and correlation. Excitons, phonons and spin–orbit coupling, which usually lower absorption edges, are left out. Started from r²SCAN it averaged 0.1 eV above 24 simple solids' measured gaps, and started from HSE06 0.3, scattering by 0.2. From r²SCAN, shallow filled d levels left gaps too narrow, by 1.4 eV in CuCl and 0.5 in ZnO, probably partly because our basis is incomplete. The DFT code calculates the quasiparticle levels. Our own scripts extrapolate them in plane waves and k-points, interpolate the corrections onto the crystal's denser bands, and for heavy atoms may estimate spin–orbit coupling from its effect in r²SCAN.", "caveats": ["One step of GW depends on its start. From PBE it usually leaves gaps too narrow, most with shallow filled d levels, or where it more than doubles PBE's gap."]}, "notes": ["G₀W₀ from PBE, by the DFT code, on the structure that r²SCAN relaxed in the DFT code, with the screening's full dependence on frequency and without spin–orbit coupling or phonons."], "caution": "Some of these results are doubtful; see the notes after them.", "structure": {"cell": {"a": 7.341, "c": 29.149}, "sites": [["Cs", "6c", 0, 0, 0.1422], ["Y", "3a", 0, 0, 0], ["Y", "3b", 0, 0, 0.5], ["Te", "18f", 0.0011, 0.4972, 0.9402], ["O", "6c", 0, 0, 0.261], ["O", "6c", 0, 0, 0.383], ["O", "18f", 0.0062, 0.2486, 0.9515], ["O", "18f", 0.0413, 0.5244, 0.1227]], "relaxed_in": "r²SCAN", "starting_structure": "a measured one from the Crystallography Open Database"}, "values": {"band_gap_by_G₀W₀_from_PBE_in_eV": 5.1, "least_direct_gap_by_G₀W₀_from_PBE_in_eV": 5.14, "excess_of_the_least_direct_gap_over_the_band_gap_by_G₀W₀_from_PBE_in_eV": 0.05}, "notes_on_the_results": {"notes": ["Band gap by G₀W₀: 5.10 eV, indirect, from the zone-boundary point k = (0, 0.5, 1) to a point near k = (0.65, −0.29, 0.49). The least direct gap is 5.14 eV, at a point near k = (0.48, −0.19, 0.17). Other k-points, in another valley or along a flat band, lie so near an edge in energy that whether the gap is direct is too close to tell. Taken at face value, the valence band is about as high at a point near k = (0.14, 0.29, 0) as at the zone-boundary point k = (0, 0.5, 1). Here k is in the reciprocal axes of the conventional cell.", "In PBE, G₀W₀'s two edge states lie 3.48 eV apart. With bare exact exchange in place of PBE's exchange and correlation they would lie 11.6 eV apart, so screening takes back 6.5 eV. The quasiparticles' weights Z are 0.76 at the top and 0.80 at the bottom.", "Convergence: 16 k-points, with the screening and the empty bands cut off at 100 eV, give an unconverged 4.79 eV. Extrapolating the mesh, from 8 and 16 points, changes that by −0.03 eV. Extrapolating the basis, by runs with harder PAW files and cutoffs of up to 260 eV on a coarser mesh, and by a remainder that is fitted to higher cutoffs in small cells, changes it by +0.34 eV. An edge lies between the mesh's points, where the correction is interpolated. The numerical error is about ±0.08 eV, mostly from the basis.", "Spin–orbit coupling narrows r²SCAN's gap by 0.04 eV."], "on_the_method": {"caveats": ["An edge lies between the mesh's points, where the correction is interpolated. The numerical error is about ±0.08 eV, mostly from the basis."], "uncertainty_of_the_calculation": {"band gap": "0.08 eV"}}}, "run_times": {"this_calculation": ["G₀W₀@PBE quasiparticle energies with their ground state, 4 runs (26 atoms): from 2.4 min (2×2×2 k-mesh, 1,146 bands, 100 eV screening cutoff) to 6.5 min (16 k-points, 1,146 bands, 100 eV screening cutoff) on 16 vCPUs (AMD EPYC), summing to 16 min.", "G₀W₀@PBE quasiparticle energies with their ground state (26 atoms, 4 k-points, 1,146 bands, 100 eV screening cutoff): 2.3 min on 4 vCPUs (AMD EPYC).", "G₀W₀@PBE quasiparticle energies with their ground state (26 atoms, 4 k-points, 4,433 bands, 260 eV screening cutoff): 13 min on 60 vCPUs (AMD EPYC).", "r²SCAN single point with band energies, 2 runs (26 atoms, 25 k-points): 6 s (bands at 2 k-points) and 7 s (bands at 4 k-points) on 4 vCPUs (AMD EPYC).", "r²SCAN+SOC single point with band energies (26 atoms, 25 k-points, with a search for the band edges over many further k-points): 28 s on 16 vCPUs (AMD EPYC).", "Together these used 17 vCPU-hours."]}}